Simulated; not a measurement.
{"formula": "HfRhAu2", "space_group": "P4/nmm", "property": "relaxed structure and formation energy", "method": {"name": "r²SCAN", "program": "our DFT code", "known_error": "On alloys and other crystals with few anions or none in our tests, it missed measured formation enthalpies by 0.05 eV per atom and volumes by 1.5% on average. Its competing phases and elements may have used any of our builds. Put on one zero, their energies agreed within 0.13 meV per atom in nine of ten, but about one magnetic run in fifty ended in another state."}, "notes": ["A learned potential took the relaxation's first steps, and DFT finished it. No distortion of lower symmetry was looked for, except any that an order of spins or orbitals brings, so the crystal may be unstable against one.", "The values with spin–orbit coupling rest on a further run, with no atom moved. All the others leave it out. In our tests on six compounds, our DFT code and VASP differed by 0.01 eV per atom on average in the coupling's effect on the formation energy.", "The hull is built from a list of measured and predicted phases of these elements, in the same method. Most of those were relaxed by a learned potential and then loosely by DFT, which in a few left the potential's cell as it was.", "In our tests the cohesive energies of 22 transition metals missed by 0.4 eV per atom on average, and a compound carries its elements' errors in proportion.", "The states at the Fermi level are averaged over about 0.1 eV.", "A label such as Au1 counts that element's sites, in the structure's order.", "The formation energy is relative to hcp Hf, fcc Rh and fcc Au.", "Our list of phases has no other structure of this formula, so none was compared."], "values": {"formation_energy_eV_per_atom": -0.633, "energy_above_hull_meV_per_atom": 0, "cohesive_energy_eV_per_atom": 5.3, "band_gap_eV": 0.0, "states_at_fermi_level_per_eV_per_atom": 0.45, "unenhanced_sommerfeld_coefficient_mJ_per_K2_per_mol_of_atoms": 1.07, "density_g_per_cm3": 16.44, "volume_Å3_per_atom": 17.05, "magnetic_order": "none", "formation_energy_with_spin_orbit_eV_per_atom": -0.65, "band_gap_with_spin_orbit_eV": 0.0, "states_at_fermi_level_with_spin_orbit_per_eV_per_atom": 0.46, "dimensions_of_bonding": 3, "is_polar": false, "nearest_neighbours_Å": {"Hf–Rh": 2.72, "Rh–Au": 2.82, "Au–Au": 2.91}, "neighbours": {"Hf": "4 Rh at 2.72 Å and 8 Au (4 at 2.94 and 4 at 3.03 Å) [cuboctahedron]", "Rh": "4 Hf at 2.72 Å, 4 Au at 2.82 Å and 4 Rh at 2.94 Å [cuboctahedron]", "Au1": "8 Au (4 at 2.91 and 4 at 2.94 Å) and 4 Hf at 3.03 Å [cuboctahedron]", "Au2": "4 Rh at 2.82 Å, 4 Au at 2.91 Å and 4 Hf at 2.94 Å [cuboctahedron]"}, "lowest_mixture_of_other_formulas": [{"formula": "HfRh2Au", "space_group": "P4/mmm", "share_of_atoms": 0.429, "formation_energy_eV_per_atom": -0.753, "structure_is_from": "Alexandria"}, {"formula": "HfAu4", "space_group": "Pnma", "share_of_atoms": 0.357, "formation_energy_eV_per_atom": -0.433, "structure_is_by_analogy": true}, {"formula": "Hf2RhAu3", "space_group": "P4mm", "share_of_atoms": 0.214, "formation_energy_eV_per_atom": -0.715, "structure_is_from": "OQMD"}], "energy_above_that_mixture_meV_per_atom": -2}, "structure": {"origin_choice": 2, "cell": {"a": 4.152, "c": 7.915}, "sites": [["Hf", "2c", 0.25, 0.25, 0.2214], ["Rh", "2a", 0.75, 0.25, 0], ["Au", "2b", 0.75, 0.25, 0.5], ["Au", "2c", 0.25, 0.25, 0.7584]], "relaxed_in": "r²SCAN", "before_relaxation": {"source": "a calculated one from the Alexandria database", "space_group": "P4/nmm", "origin_choice": 2, "cell": {"a": 4.198, "c": 7.923}, "sites": [["Hf", "2c", 0.25, 0.25, 0.221], ["Rh", "2a", 0.75, 0.25, 0], ["Au", "2b", 0.75, 0.25, 0.5], ["Au", "2c", 0.25, 0.25, 0.7572]]}}, "notes_on_the_results": {"notes": ["The relaxed crystal is itself among the listed phases, one from Alexandria.", "No lower state came from starting with parallel or opposed spins."]}, "run_times": {"relaxation_and_ground_state": ["The learned potential PET-MAD, first guess at the structure, which DFT may not use (8 atoms): 11 s on 4 vCPUs (Intel Xeon).", "Our DFT code, r²SCAN single point, 11 runs: from 6 s (8 atoms, 64 k-points, spin-polarised) to 30 s (16 atoms, 144 k-points, spin-polarised, light settings) on 4 vCPUs, summing to 2.9 min.", "Our DFT code, r²SCAN single point, 2 runs (16 atoms, spin-polarised, light settings): 14 s (147 k-points) and 26 s (144 k-points) on 16 vCPUs.", "Our DFT code, r²SCAN relaxation (8 atoms, 294 k-points, 5 steps): 13 s on 4 vCPUs (AMD EPYC).", "Our DFT code, r²SCAN single point with band energies (8 atoms, 384 k-points, bands at 165 k-points): 17 s on 4 vCPUs (AMD EPYC).", "Our DFT code, r²SCAN single point with density of states (8 atoms, 128 k-points, 1,024-point k-mesh for the density of states): 29 s on 4 vCPUs (Intel Xeon).", "Our DFT code, r²SCAN+SOC single point with density of states (8 atoms, 128 k-points, 1,024-point k-mesh for the density of states): 21 s on 16 vCPUs (Intel Xeon).", "Together these used 33 vCPU-minutes."]}}